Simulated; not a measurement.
{"formula": "AgPF6", "space_group": "Fm-3m", "property": "elastic stiffness", "method": {"name": "r²SCAN, from the stresses under strains of about 1% with the atoms relaxed, at 0 K", "program": "dft", "known_error": "In our tests of r²SCAN on semiconductors and insulators without moments, the bulk modulus was typically 6% from the measured one (167 crystals), and the shear modulus 4%, mostly too high (57)."}, "notes": ["The constants are the independent ones, in Voigt's notation.", "The first three moduli are a polycrystal's, as Hill's means of Reuss's and Voigt's bounds, and they give the sound speeds and the Debye temperature. The hydrostatic bulk modulus is a single crystal's, in the limit of zero pressure. The minimum conductivity is Cahill's estimate of what vibrations alone would carry in the same solid fully disordered, at high temperature, and isn't the crystal's.", "An elastically stable crystal can still have unstable vibrations.", "The remaining notes are on the crystal's structure and ground state.", "r²SCAN puts Cu's and Ag's filled d levels too high, so such a compound's gap is typically 1 to 2 eV too narrow, and can close."], "caution": "Some of these results are doubtful; see the notes after them.", "values": {"bulk_modulus_GPa": 31.1, "shear_modulus_GPa": 5.0, "young_modulus_GPa": 14.3, "poisson_ratio": 0.42, "elastically_stable": true, "elastic_constants_GPa": {"C11": 60.1, "C12": 16.5, "C44": 0.6}, "density_g_per_cm3": 3.11, "hydrostatic_bulk_modulus_GPa": 31.1, "bulk_modulus_bounds_GPa": [31.1, 31.1], "shear_modulus_bounds_GPa": [0.9, 9.1], "universal_anisotropy_index": 43, "bulk_over_shear_modulus": 6.19, "young_moduli_along_x_y_z_GPa": [53.0, 53.0, 53.0], "linear_compressibilities_along_x_y_z_per_TPa": [10.7, 10.7, 10.7], "longitudinal_sound_speed_km_per_s": 3.48, "transverse_sound_speed_km_per_s": 1.27, "mean_sound_speed_km_per_s": 1.44, "debye_temperature_K": 167, "minimum_lattice_thermal_conductivity_W_per_m_K": 0.51}, "structure": {"cell": {"a": 8.142}, "sites": [["Ag", "4a", 0, 0, 0], ["P", "4b", 0.5, 0.5, 0.5], ["F", "24e", 0.3014, 0, 0]], "relaxed_in": "r²SCAN", "starting_structure": "a calculated one from the Materials Project"}, "ground_state": {"method": "r²SCAN", "program": "dft", "energy_above_hull_meV_per_atom": 34, "magnetic_order": "none"}, "notes_on_the_results": {"notes": ["The crystal is so anisotropic that its polycrystal's shear modulus, and what follows from that, is only a rough guide. The stiffness against the strain ε₆ is so near zero that a small error could make the crystal unstable.", "With so soft a strain, the shear modulus, and all that follows from that, is rough.", "The remaining notes are on the crystal's structure and ground state.", "The crystal lies 34 meV per atom above another structure of this formula, one from Alexandria in space group R-3."]}, "run_times": {"this_property": ["r²SCAN relaxation in a fixed cell for the elastic constants, 3 runs (8 atoms, 5×5×5 k-mesh): from 7 s (1 step) to 14 s (4 steps) on 4 vCPUs (AMD EPYC), summing to 33 s."]}}